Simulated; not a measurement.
{"material": "amorphous Si₅₂Al₃₄La₁₄ oxynitride with 10% N", "nominal_atomic_percent": {"Al": 12.7, "La": 5.23, "N": 6.26, "O": 56.37, "Si": 19.43}, "how_its_cells_were_made": "The learned potential PET-MAD-S 1.6 cooled 6 melts of about 99 atoms (starting temperature 3800 to 4300 K) at 84 to 94 K/ps, with its pressure corrected to DFT's, to 45% of their starting temperature, and then to 300 K in a few ps. VASP, in r²SCAN+rVV10 without spin, then relaxed each glass's atoms and volume at 0 K. Springs kept the hot anions from pairing. So fast a quench leaves more disorder than a real glass has, and the composition may really crystallise or unmix.", "cell": "Number 4 of 6. One cell's values scatter about the glass's.", "atoms_in_the_cell": {"Al": 12, "La": 5, "N": 7, "O": 55, "Si": 20}, "structure": {"method": "A learned potential's quench, last relaxed in r²SCAN+rVV10 by our DFT code.", "cubic_cell_side_angstrom": 10.947, "positions_angstrom": {"Al": [[6.61, 2.77, 10.25], [9.1, 1.46, 9.89], [7.86, 5.45, 0.84], [1.03, 3.9, 3.52], [7.37, 1.05, 5.97], [7.47, 7.37, 9.25], [0.1, 3.88, 6.47], [4.76, 8.35, 5.23], [7.74, 4.85, 5.91], [7.79, 10.8, 0.54], [3.22, 5.72, 0.86], [2.34, 7.17, 7.96]], "La": [[5.97, 8.03, 1.63], [3.07, 10.55, 7.56], [8.64, 8.59, 6.28], [1.53, 0.51, 3.21], [4.65, 2.6, 2.55]], "N": [[1.65, 5.67, 3.37], [6.04, 4.85, 6.55], [5.45, 3.53, 8.92], [10.92, 3.14, 8.1], [10.86, 7.82, 2.03], [8.91, 7.36, 8.18], [8.05, 1.68, 0.44]], "O": [[9.19, 2.11, 2.92], [8.37, 2.9, 9.1], [8.79, 8.25, 3.61], [6.1, 6.24, 8.75], [1.55, 2.99, 10.34], [9.68, 5.22, 9.49], [5.68, 0.34, 9.02], [2.88, 8.47, 9.1], [7.52, 6.96, 0.0], [5.64, 9.08, 3.81], [6.5, 2.21, 6.84], [10.56, 7.6, 10.31], [10.51, 10.33, 3.05], [2.36, 2.81, 4.26], [2.21, 8.39, 6.69], [4.27, 5.7, 10.45], [8.07, 3.77, 4.62], [1.56, 9.14, 0.35], [7.45, 10.61, 7.1], [5.75, 7.6, 6.44], [4.59, 10.07, 5.75], [9.0, 1.47, 5.53], [4.02, 2.98, 6.48], [7.97, 6.44, 5.16], [7.56, 6.19, 2.47], [10.03, 5.91, 3.66], [9.24, 4.51, 6.93], [8.94, 4.15, 1.2], [3.75, 6.18, 7.54], [0.62, 7.89, 4.6], [6.62, 8.87, 8.96], [8.2, 10.83, 9.64], [3.05, 4.0, 1.29], [6.77, 3.06, 2.29], [3.54, 7.39, 4.52], [6.53, 0.58, 4.52], [10.67, 9.35, 6.56], [2.68, 1.49, 1.4], [3.91, 4.76, 4.53], [1.72, 4.43, 6.14], [0.73, 6.51, 8.19], [5.24, 1.84, 0.14], [4.06, 8.31, 0.6], [8.58, 9.53, 1.39], [4.14, 0.41, 3.4], [1.98, 1.32, 8.26], [6.6, 4.5, 10.87], [1.74, 6.5, 0.48], [1.78, 10.37, 5.24], [4.17, 6.18, 2.31], [6.07, 10.35, 0.55], [10.76, 1.14, 9.86], [3.61, 10.6, 10.34], [10.7, 3.33, 4.75], [0.74, 3.01, 2.05]], "Si": [[3.03, 9.05, 10.61], [5.47, 5.0, 9.73], [9.18, 2.64, 4.45], [9.5, 3.95, 8.5], [9.73, 9.08, 2.47], [0.89, 2.12, 9.12], [10.26, 6.73, 8.96], [8.55, 6.59, 3.66], [1.04, 9.0, 5.72], [0.71, 7.72, 0.53], [3.31, 6.05, 3.69], [3.01, 3.75, 5.48], [1.94, 2.85, 0.94], [5.48, 3.37, 7.22], [5.06, 0.32, 10.57], [6.98, 10.37, 8.63], [8.26, 2.78, 1.76], [5.33, 6.24, 7.21], [0.42, 6.84, 3.38], [5.23, 10.62, 4.31]]}}, "density": {"method": "The volume that VASP's r²SCAN+rVV10 gave after the learned potential's quench.", "known_error": "It was 4% from the measured density (root mean square) in 45 oxide glasses and dense films.", "g_per_cm3": 3.24}, "thermal_conductivity": {"method": "Calculated by the harmonic theory of Allen and Feldman, in r²SCAN+rVV10 without spin, by our plane-wave PAW DFT code. That relaxed the cell's atoms again at its volume, to 0.003 eV/Å, and found its force constants by perturbation theory, at 500 eV and Γ. They were interpolated to 4×4×4 wavevectors, with the long-ranged forces of the Born charges. A mode's diffusivity sums its couplings to the others by the heat flux, and we gave that sum's delta function a Gaussian's standard deviation of 1.5 meV, which is four spacings of the lower half of the modes. The modes have Bose–Einstein statistics, and the structure is frozen at every temperature. Anharmonicity, the long free paths of sound waves, any electrons' heat and a film's interfaces are left out.", "known_error": "It usually reads low, and it failed its check on films. For about 55 bulk oxide glasses at room temperature, it gave a median 0.8 of the measured value, and 0.65 to 1.1 for eight in ten. About a quarter of those were measured as diffusivities, which we multiplied by our own heat capacities. For 19 oxide and nitride films the median was 0.8 too, but that range was 0.5 to 1.6, and it predicted the changes between one laboratory's films no better than assuming none. In–Zn and In–Ga–Zn oxides read 0.45 to 0.75, and no oxide of Hf or Zr could be checked. Other temperatures are nearly unchecked, and the cold values can be much lower still, as Si₃N₄'s was at 100 K.", "cautions": ["Some of these results are doubtful; see the notes after them."], "at_300_k_w_per_m_k": 0.828, "along_x_y_and_z_at_300_k_w_per_m_k": [0.8, 0.788, 0.894], "by_temperature_w_per_m_k": {"100 K": 0.399, "150 K": 0.563, "200 K": 0.679, "250 K": 0.764, "300 K": 0.828, "400 K": 0.914, "500 K": 0.968, "600 K": 1.0}, "notes_on_the_results": {"cautions": ["In this cell, some interpolated modes away from Γ are imaginary, and are left out."]}}, "dielectric_response": {"method": "Perturbation theory in r²SCAN+rVV10 by our DFT code, on a shifted 2×2×2 mesh, with the ions' part from the harmonic modes at Γ. One soft mode can dominate that part in a cell.", "known_error": "These weren't themselves checked against measurements. In 356 oxide cells both constants were a median 2% above those of a method in VASP, whose static constant erred by about 25% against measured oxides. That one was 1.6 to 1.8 times too high for five of nine films with much La or Zr, and only 0.4 to 0.6 of the four highest measured constants, those of Nb₂O₅, SrTa₂O₆, LaLuO₃ and a bismuth borate.", "electronic_dielectric_constant": 2.79, "static_dielectric_constant": 8.39, "mean_born_charges_e": {"Al": 2.73, "La": 3.9, "N": -2.09, "O": -1.83, "Si": 3.16}}, "run_times": ["r²SCAN+rVV10 relaxation, perturbation theory with a field and Allen–Feldman sums in our DFT code (99 atoms): 403 s on 16 vCPUs (AMD EPYC)."]}